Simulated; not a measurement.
{"formula": "RbLiScF5", "space_group": "C2/c", "property": "effective masses", "method": {"name": "r²SCAN without spin–orbit coupling or phonons, as the bare bands' conductivity masses, averaged over each edge's carriers at 300 K", "program": "The DFT code and BoltzTraP2 26.3.1"}, "notes": ["A carrier's mass is the harmonic mean over directions.", "The distance to the next band is the least at one k-point, among the states within 0.1 eV of the edge.", "Values are capped at 50 mₑ. A heavier mass is only rough, and the interpolation's noise can make it far too light.", "Coordinates of k are in the reciprocal axes of the conventional cell.", "The remaining notes are on the crystal's structure and ground state.", "The gap of a halide in r²SCAN is typically 25 to 35% too narrow, by our tests."], "caution": "Some of these results are doubtful; see the notes after them.", "structure": {"cell": {"a": 7.265, "b": 9.738, "c": 7.812, "beta": 113.94}, "sites": [["Rb", "4e", 0, 0.3359, 0.25], ["Li", "4e", 0, 0.6908, 0.25], ["Sc", "4a", 0, 0, 0], ["F", "4e", 0, 0.0562, 0.25], ["F", "8f", 0.0855, 0.1911, 0.6007], ["F", "8f", 0.2135, 0.431, 0.9026]], "relaxed_in": "r²SCAN", "starting_structure": "a calculated one from the Alexandria database"}, "values": {"electron_mass_mₑ": 5.0, "electron_masses_by_direction_mₑ": {"along c": 1.7, "normal to the bc plane": "over 50", "along b": "over 50"}, "electron_density_of_states_mass_mₑ": 16, "effective_density_of_conduction_states_at_300_K_per_cm3": 1.7e+21, "conduction_bottom_at": "zone-boundary point k = (0.5, 0.5, 0)", "distance_to_the_next_conduction_band_eV": 0.04, "hole_mass_mₑ": 17, "hole_masses_by_direction_mₑ": {"at 8° from the normal to the bc plane": 7.3, "along b": 37, "at 8° from c": "over 50"}, "hole_density_of_states_mass_mₑ": 24, "effective_density_of_valence_states_at_300_K_per_cm3": 2.9e+21, "valence_top_at": "Γ", "distance_to_the_next_valence_band_eV": 0.0}, "ground_state": {"method": "r²SCAN", "program": "dft", "energy_above_hull_meV_per_atom": 28, "magnetic_order": "none"}, "notes_on_the_results": {"notes": ["The conduction band comes within 0.02 eV of its bottom at Γ too.", "Electrons, whose edge lies at the zone-boundary point k = (0.5, 0.5, 0): 1.68 mₑ along c, 630 normal to the bc plane and over 1200 along b, with a harmonic mean of 5.02. Their band comes within 0.02 eV of that edge at Γ, where the gap counts as direct. Their density-of-states mass, with all bands and valleys, is 16.4 mₑ. At the edge's own wavevector, the next band lies 0.09 eV higher. Among the states within 0.1 eV of the edge, that vertical distance falls to about 0.04 eV.", "Holes, whose edge lies at Γ: 7.29 mₑ at 8° from the normal to the bc plane, 37.3 along b and 91 at 8° from c, with a harmonic mean of 17.1. Their density-of-states mass, with all bands and valleys, is 23.7 mₑ. At the edge's own wavevector, the next band lies 0.05 eV lower. Among the states within 0.1 eV of the edge, that vertical distance falls to zero.", "The interpolation failed our checks on a uniform k-mesh of 245 points, so these masses are from one of 576, with any finer points near the band edges."], "on_the_method": {"known_error": "We have no test on bands as narrow as its electrons' and holes', whose masses depend strongly on the functional, and whose real carriers often hop as small polarons."}}, "run_times": {"this_property": ["r²SCAN single point with band energies, 11 runs (16 atoms, 45 k-points): from 6 s (bands at 172 k-points) to 27 s (bands at 320 k-points) on 16 vCPUs, summing to 2.5 min.", "r²SCAN single point with band energies (16 atoms, 45 k-points, bands at 1 k-point): 6 s on 4 vCPUs (Intel Xeon).", "BoltzTraP2, band interpolation and Boltzmann transport (16 atoms, 15 bands, 601 irreducible k-points): 8 s on 4 vCPUs (AMD EPYC).", "BoltzTraP2, band interpolation and Boltzmann transport (16 atoms, 15 bands, 1,968 irreducible k-points): 3.0 min on 32 vCPUs (AMD EPYC).", "Together these used 2.3 vCPU-hours."]}}